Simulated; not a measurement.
{"formula": "NbIrGe", "space_group": "Pnma", "property": "Seebeck coefficient against doping and temperature", "of": {"carriers": "holes"}, "method": {"name": "Boltzmann equation at a constant relaxation time, on HSE06's bands with spin–orbit coupling, as our own script fitted them to its levels and r²SCAN's", "program": "The DFT code and BoltzTraP2 26.3.1", "known_error": "In our tests on five undoped semimetals at 300 K, it had the wrong sign in two, and missed the measured coefficients by 8 to 79 μV/K, while it gave another, Fe₂VAl, a false gap of about 1 eV. In later tests with the DFT code on ScAs and WSi₂, whose bands overlap by over 1 eV, it had the right signs, and missed their small coefficients by up to 7 μV/K. Our only test on a doped crystal whose bands overlap by over 0.1 eV in r²SCAN was Cu₃SbSe₄, which is really a semiconductor, and there it missed measured coefficients by up to 370 μV/K."}, "notes": ["BoltzTraP2 interpolated the bands from 756 k-points that symmetry leaves distinct, and misses further points near the edges by about 3 meV.", "Each mass is that of one parabolic band with as many holes and the same conductivity or Seebeck coefficient. Those are of the holes alone, and count the undoped crystal's own among them.", "The values without an axis are for grains of all orientations side by side.", "While one sign of carrier conducts, the coefficient depends on how the relaxation time changes with energy, and not on its length. The second set of values has scattering in proportion to the density of states, which in doped crystals missed measurements by more, nearly always falling short, and sometimes had the wrong sign. Among undoped semimetals it had the measured sign in CoSi, NbP, NbAs, TaAs and ScAs, but on r²SCAN's bands not in Fe₂VAl.", "Doping only moves the Fermi level in the static crystal's bands, which is crude at 10²¹ per cm³. Phonon drag and polarons are left out, and whether the crystal can be so doped or so heated isn't calculated.", "The remaining notes are on the crystal's structure and ground state.", "A real form can lie above another if it is made at high pressure or temperature. DFT can also misrank two forms, as r²SCAN puts rutile above anatase, and hcp Co above bcc."], "caution": "Some of these results are doubtful; see the notes after them.", "structure": {"cell": {"a": 6.491, "b": 3.887, "c": 7.41}, "sites": [["Nb", "4c", 0.0255, 0.25, 0.1776], ["Ir", "4c", 0.1434, 0.25, 0.5623], ["Ge", "4c", 0.2608, 0.25, 0.8767]], "relaxed_in": "r²SCAN", "starting_structure": "a measured one from the Crystallography Open Database"}, "values": {"seebeck_coefficient_microvolt_per_K": null}, "ground_state": {"method": "r²SCAN", "program": "dft", "energy_above_hull_meV_per_atom": 138, "magnetic_order": "none"}, "notes_on_the_results": {"notes": ["The interpolation puts a band edge 40 meV beyond every calculated level, which is more than our check allows. So the figures are only a guide, and aren't counted as this crystal's values.", "The bands are r²SCAN's, corrected by a fit to HSE06's own levels at 54 k-points. Near the edges the fit misses a point that is left out of it by about 19 meV, on average.", "The bands have an overlap of 0.41 eV, against an overlap of 0.32 eV in r²SCAN with spin–orbit coupling. A narrow gap or an overlap can change much with the method, and these results with it.", "Within 0.3 eV of their top, the valence bands have maxima at a point near k = (0.08, 0.1, 0) (2 valleys) and at a point near k = (0, 0, 0.33) (2 valleys, 0.18 eV lower). Here k is in the reciprocal axes of the conventional cell. Valleys with a barrier of under 15 meV between them count as one.", "If the real crystal has a gap, even HSE06 may leave it too narrow or closed, since the structure was relaxed without one, which can move the bonds that set it.", "The undoped crystal's own electrons and holes change the coefficient by 10 μV/K or more up to 10²¹ per cm³ at 300 K, up to 10²¹ at 600 K and up to 10²¹ at 900 K, and the second set's often at heavier doping and lower temperature too. Those values, of which some even have their sign reversed, hang on the overlap, and on giving electrons and holes the same relaxation time.", "The undoped values hang on the overlap, and the coefficient above all on the assumption that electrons and holes have the same relaxation time.", "The highest power factor is sought among the dopings of 10¹⁷ to 10²¹ per cm³ that give the coefficient the carriers' own sign, and leave the Fermi level within 0.5 eV of the overlap. At 300, 600 and 900 K it is still rising at one of those limits. At 300, 600 and 900 K its coefficient is under 100 μV/K in size, so the carriers' own conduction of heat would leave a poor thermoelectric.", "The remaining notes are on the crystal's structure and ground state.", "The crystal lies 138 meV per atom above another structure of this formula, one from Alexandria in space group F-43m."]}, "run_times": {"this_property": ["r²SCAN+SOC single point with band energies, 15 runs (12 atoms, 280 k-points): from 28 s (bands at 12 k-points) to 53 s (bands at 82 k-points) on 16 vCPUs (AMD EPYC), summing to 10 min.", "Gaussian-process model of a hybrid's correction to the bands, 4 runs: 3 to 4 s each on 4 vCPUs (Intel Xeon), summing to 13 s.", "HSE06+SOC single point with band energies, 7 runs (12 atoms, 45 k-points, bands at 6 k-points, light settings): 4.7 to 6.2 min each on 32 vCPUs (AMD EPYC), summing to 39 min.", "BoltzTraP2, band interpolation and Boltzmann transport (12 atoms, 12 bands, 756 irreducible k-points): 23 s on 4 vCPUs (Intel Xeon).", "BoltzTraP2, band interpolation and search for valleys (12 atoms, 12 bands, 756 irreducible k-points): 19 s on 4 vCPUs (Intel Xeon).", "Together these used 24 vCPU-hours."]}}